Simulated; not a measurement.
{"formula": "C6H24Ba2N2NiO24", "space_group": "P-1", "property": "refractive index and optical absorption", "method": {"name": "r²SCAN+U+rVV10 by independent particles, moved to HSE06's gap, without excitons, local fields, phonons or spin–orbit coupling", "program": "dft", "known_error": "We have no test on magnets, and in our tests on 54 other crystals with direct gaps over 1.2 eV, it missed the refractive index measured below the gap by 3% on average."}, "notes": ["In a magnet one shift for all transitions is crude, and those within an ion's own shell, which colour many such crystals, are missing. Local fields would lower the index and the absorption most for light polarised perpendicular to its layers. In our tests on four layered semiconductors, that index less the one within the layers was 0.2 to 0.6 too high, so a large birefringence may be half the real one, and a small one many times too small or of the wrong sign.", "The nitrate ion also absorbs light near 4.1 eV, by an excitation within the ion, which a band gap leaves out (in water at 303 nm: Holliman et al., 2017, Sci. Rep. 7, 11105).", "The onsets share the error of HSE06's gap. In our tests on 44 magnetic insulators of 3d metals, HSE06 missed the measured gap, mostly an edge of absorption, by 0.7 eV on average, and was usually too wide.", "Coordinates of k are in the reciprocal axes of the conventional cell.", "The remaining notes are on the crystal's structure and ground state.", "In our tests on oxides of divalent Mn or Ni, the gap in r²SCAN with a U was mostly too narrow, by up to 1.8 eV.", "r²SCAN+U+rVV10 can choose the wrong magnetic order, or give one to a crystal that really has none."], "caution": "Some of these results are doubtful; see the notes after them.", "values": {"refractive_index_at_long_wavelengths": 1.59, "electronic_permittivity": 2.51, "refractive_index_at_589_nm": 1.6, "refractive_index_at_589_nm_by_polarisation": {"at 55° from a": 1.49, "at 4° from c": 1.63, "at 40° from a": 1.67}, "birefringence_at_long_wavelengths": 0.171, "birefringence_at_589_nm": 0.181, "abbe_number": 55, "onset_of_direct_absorption_at_1_per_μm_eV": 5.57, "onset_above_band_gap_eV": 0.66, "onset_of_direct_absorption_at_10_per_μm_eV": 6.62, "direct_absorption_at_589_nm_per_μm": 0, "efficiency_of_an_ideal_solar_cell_0.5_μm_thick_by_direct_absorption_percent": 0.0}, "structure": {"cell": {"a": 7.049, "b": 9.104, "c": 9.738, "alpha": 111.32, "beta": 103.71, "gamma": 96.35}, "sites": [["Ba", "2i", 0.2818, 0.1768, 0.525], ["Ni", "1a", 0, 0, 0], ["C", "2i", 0.299, 0.9072, 0.2013], ["C", "2i", 0.3153, 0.8242, 0.9201], ["C", "2i", 0.3151, 0.7792, 0.0547], ["O", "2i", 0.0643, 0.5537, 0.1637], ["O", "2i", 0.0909, 0.4321, 0.6653], ["O", "2i", 0.1111, 0.2642, 0.7762], ["O", "2i", 0.1424, 0.9138, 0.5934], ["O", "2i", 0.1734, 0.2229, 0.0475], ["O", "2i", 0.1784, 0.376, 0.3671], ["O", "2i", 0.1854, 0.0052, 0.1943], ["O", "2i", 0.1897, 0.9006, 0.8797], ["O", "2i", 0.3882, 0.6984, 0.5439], ["O", "2i", 0.3957, 0.9089, 0.3276], ["O", "2i", 0.44, 0.7769, 0.8484], ["O", "2i", 0.484, 0.5465, 0.2291], ["N", "2i", 0.0439, 0.382, 0.7602], ["H", "2i", 0.0632, 0.4267, 0.3599], ["H", "2i", 0.1419, 0.2485, 0.956], ["H", "2i", 0.1628, 0.923, 0.6998], ["H", "2i", 0.1787, 0.3279, 0.26], ["H", "2i", 0.2166, 0.831, 0.553], ["H", "2i", 0.1819, 0.6821, 0.0148], ["H", "2i", 0.3139, 0.2113, 0.0671], ["H", "2i", 0.3396, 0.5271, 0.2038], ["H", "2i", 0.3337, 0.5823, 0.4852], ["H", "2i", 0.4059, 0.721, 0.6534], ["H", "2i", 0.4438, 0.7282, 0.0834], ["H", "2i", 0.4818, 0.5587, 0.8001]], "relaxed_in": "r²SCAN+U+rVV10 (U = 2.4 eV on Ni)", "starting_structure": "a measured one from the Crystallography Open Database"}, "ground_state": {"method": "r²SCAN+U+rVV10", "program": "dft", "energy_above_hull_meV_per_atom": 180, "magnetic_order": "ferromagnetic", "kind_of_order_is_decided_in_this_method": false}, "notes_on_the_results": {"notes": ["Every transition is moved up by 1.34 eV, which makes the least direct gap 4.91 eV, as in HSE06. That is also its band gap.", "The transition across r²SCAN+U+rVV10's least direct gap, at the zone-boundary point k = (0.5, −0.5, 0), is weak: its Kane energy 2|p|²/m is 0.01 eV, as a mean over polarisations. The first transition at that point whose mean Kane energy is 1 eV or more lies 1.79 eV higher.", "Direct absorption that is under 1 per μm, but can still matter in a thick piece, begins at the least direct gap of 4.91 eV.", "Some polarisation reaches 1 per μm at 5.36 eV, but from 5.90 to 6.14 eV none does, and only at 6.66 eV do they all. The first polarisation lies at 14° from b and the last at 48° from a, 79° apart. In between, the strongest absorption falls back to 0.39 per μm, at 5.97 eV.", "Up to 12 eV, the mean ε₂, smoothed by 0.1 eV, has peaks of 2.6 at 7.2 eV, 1.8 at 8.2 eV and 1.8 at 10.6 eV.", "A weaker band lies below the main absorption, and the onset at 1 per μm may be either's.", "The remaining notes are on the crystal's structure and ground state.", "Its volume ends 6% smaller than in the measured structure from which it began. The calculation leaves out thermal and zero-point expansion.", "The magnetic order is undecided, since the lowest states are too close to rank with confidence. The spins lie 7.0 Å or more apart and hardly couple, so they would be paramagnetic at all but the lowest temperatures."]}, "run_times": {"this_property": ["HSE06 single point with band energies (59 atoms, 12 k-points, bands at 6 k-points, spin-polarised): 70 s on 16 vCPUs (AMD EPYC).", "r²SCAN+U+rVV10 single point with independent-particle optics (59 atoms, 96 k-points, 48-point k-mesh for the optics, 274 bands, k·p interpolation between the k-points, spin-polarised): 2.0 min on 16 vCPUs (AMD EPYC).", "r²SCAN+U+rVV10 single point with independent-particle optics (59 atoms, 96 k-points, 1 k-point for the optics, 103 empty bands, spin-polarised): 4.1 min on 16 vCPUs (Intel Xeon).", "Together these used 1.9 vCPU-hours."]}}